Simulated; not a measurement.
{"formula": "NpOs2", "space_group": "Fd-3m", "property": "Mössbauer parameters", "of": {"nucleus": "189Os"}, "method": {"name": "r²SCAN", "program": "dft", "known_error": "These runs use the DFT code's usual PAW data, as the ground state did."}, "notes": ["The parameters are for atoms at rest. Velocities are for the γ ray of 36.2 keV. The coupling is eQVzz, for the ground level's tabulated quadrupole moment Q of +860 mb (Stone, IAEA, INDC(NDS)-0833, 2021).", "The hyperfine field rests on the calculated magnetic order, leaves out its orbital and dipolar parts, which can be as large, and isn't given as a value. It has hardly been tested at this nucleus, and may be several times off.", "The isomer shift is against a source of ¹⁸⁹Ir, from the density at the nucleus by a straight line that is fitted to the measured shifts of 5 sites. So few sites, none of them in an alloy, make the known error itself unsure, and three of them are complex ions, which we calculated in salts of our own choice. We haven't compared this nucleus's calculated couplings with measured ones.", "Spin–orbit coupling is left out, which can move the gradients at and beside Np and Os. In our tests it moved some heavy elements' by next to nothing, and Bi's in Bi₂Se₃ by over half.", "The gradients are those of the magnetic state, whose order, uneven filling of the orbitals or slight distortion can give a site a gradient or an asymmetry that the structure's symmetry forbids.", "The remaining notes are on the crystal's structure and ground state.", "A real form can lie above another if it is made at high pressure or temperature. DFT can also misrank two forms, as r²SCAN puts rutile above anatase, and hcp Co above bcc.", "A partly filled 5f shell has several states in r²SCAN, and a calculation can end in one that is up to 0.1 eV per atom above the lowest, with another gap and another ranking of the magnetic orders. In our tests, r²SCAN's volumes for metals with moments on uranium, plutonium or americium ran from 6% too small to 15% too large.", "The ground state's moments on neptunium are the spins alone, without the orbital moments that spin–orbit coupling brings. The real moments on neptunium, and their order, may be quite different, and in many such metals they vanish.", "DFT can miss strong correlation in the 5f bands of neptunium, so the real states at the Fermi level may be quite different.", "r²SCAN can give a metal moments that are too large, or that the real one lacks, and can choose the wrong order."], "caution": "The crystal's structure or ground state is in some doubt; see the notes after the results.", "structure": {"origin_choice": 2, "cell": {"a": 7.554}, "sites": [["Np", "8a", 0.125, 0.125, 0.125], ["Os", "16d", 0.5, 0.5, 0.5]], "relaxed_in": "r²SCAN", "starting_structure": "a measured one from the Crystallography Open Database"}, "values": {"sites": {"Os": {"isomer_shift_mm_per_s": -1.57, "quadrupole_coupling_mm_per_s": -17.89, "Vzz_1e21_V_per_m2": -25.1, "asymmetry": 0, "Vzz_axis": "along ⟨111⟩", "contact_hyperfine_field_T": null}}}, "ground_state": {"method": "r²SCAN", "program": "dft", "energy_above_hull_meV_per_atom": 14, "magnetic_order": "ferromagnetic"}, "notes_on_the_results": {"notes": ["At Os the calculation gives a contact hyperfine field of −32.9 T, counted as positive along the crystal's net spin moment.", "By Löwdin's projections in the DFT code, Os's d orbitals hold 6.87 electrons, and dxy + dx²−y² − (dxz + dyz)/2 − dz² is +0.18, with z along the axis of Vzz. These counts move charge from anions to cations, so they compare only between sites with like neighbours, and to about 0.03 electron. A positive imbalance makes Vzz more positive, but uneven p orbitals, which aren't counted, often outweigh it.", "The remaining notes are on the crystal's structure and ground state.", "The crystal lies 14 meV per atom above another structure of this formula, one built by analogy with a form of CeOs₂, in space group P6_3/mmc."]}, "run_times": {"this_property": ["r²SCAN single point with electric field gradients (6 atoms, 15×15×15 k-mesh, spin-polarised): 3.0 min on 4 vCPUs (Intel Xeon).", "r²SCAN single point with electric field gradients on a coarser k-mesh as a check (6 atoms, 12×12×12 k-mesh, spin-polarised): 66 s on 4 vCPUs (Intel Xeon).", "r²SCAN single point (6 atoms, 9×9×9 k-mesh, spin-polarised): 28 s on 4 vCPUs (AMD EPYC).", "Together these used 18 vCPU-minutes."]}}